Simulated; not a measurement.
{"formula": "Cu2AsO4", "space_group": "I4_1/amd", "property": "orbital make-up of the electronic states", "method": {"name": "r²SCAN+U (U = 3 eV on Cu), with Löwdin's projections of the states", "program": "our DFT code", "known_error": "In our tests on eleven compounds of Cr to Ni, VASP's U, which acts on other orbitals than our DFT code's, gave the d states 1 to 9 points more of the valence edge, in one made the lowest empty state another band's, and moved the d states' centre up by up to 0.4 eV and the anion's p down by up to 0.6 in the five where those were compared, while another choice of orbitals often changes a share by 10 to 60% of itself."}, "notes": ["Our DFT code projects the states on free atoms' orbitals, made orthogonal by Löwdin's method, and our own script averages over energy, so counts and shares are approximate.", "A shell's centre is the mean energy of the middle 80% of its filled states, over all its element's atoms, and its marks are the means around their 10% and 90% points. Its count includes its share of the bonds, so a formally empty shell has one too.", "What a shell has below the lowest energy that is counted, as in the 2s bands of N, O and F, is left out, so its count can be short.", "Energies are from the Fermi level, and states are counted down to −12 eV, or −17 for As 4s. A shell may have gaps between its marks, so its centre is a mean and needn't be a level. Weight in a distant band can pull a mark far out, and the centre too.", "The U lowers the filled states of the shell that it acts on and raises the empty ones, so these figures depend on its size.", "Densities of states are of both spins, and are converged to about 5%, except beside narrow peaks and in dips. Those at the Fermi level are averaged over about 0.1 eV, so beside a steep edge they take in its tail.", "The rest of the states lies in shells that aren't named, such as most elements' outer s, or in no orbital, as between the atoms. Most metals' empty p shells aren't projected on, so their neighbours' counts and shares take in part of that weight.", "The remaining notes are on the crystal's structure and ground state.", "r²SCAN+U can choose the wrong magnetic order, or give one to a crystal that really has none."], "caution": "The crystal's structure or ground state is in some doubt; see the notes after the results.", "structure": {"origin_choice": 2, "cell": {"a": 5.662, "c": 9.699}, "sites": [["Cu", "8c", 0, 0, 0], ["As", "4b", 0, 0.25, 0.375], ["O", "16h", 0, -0.0023, 0.7257]], "relaxed_in": "r²SCAN+U (U = 3 eV on Cu)", "starting_structure": "a calculated one from the Open Quantum Materials Database"}, "values": {"filled_shells": {"Cu 3d": {"electrons_per_atom": 9.5, "centre_eV": -3.41, "lower_mark_eV": -5.6, "upper_mark_eV": -2.0}, "As 4s": {"electrons_per_atom": 0.6, "centre_eV": -11.26, "lower_mark_eV": -11.7, "upper_mark_eV": -6.5}, "As 4p": {"electrons_per_atom": 1.2, "centre_eV": -7.36, "lower_mark_eV": -8.5, "upper_mark_eV": -3.4}, "O 2p": {"electrons_per_atom": 5.0, "centre_eV": -5.23, "lower_mark_eV": -8.6, "upper_mark_eV": -2.4}}, "states_at_the_fermi_level_per_eV_per_atom": 0.4, "mean_states_per_eV_per_atom_in_ranges_from_the_fermi_level": {"−1.5 to 0 eV": 0.12, "−0.3 to 0 eV": 0.32, "0 to 0.3 eV": 0.4, "0 to 1.5 eV": 0.11}, "shares_at_the_fermi_level_percent": {"Cu 3d": 71, "O 2p": 22, "As 4p": 2, "As 4s": 1, "the rest": 5}, "states_at_the_fermi_level_per_eV_per_atom_of_its_element": {"Cu 3d": 0.98, "As 4s": 0.018, "As 4p": 0.048, "O 2p": 0.15}}, "ground_state": {"method": "r²SCAN+U", "program": "our DFT code", "energy_above_hull_meV_per_atom": 59, "magnetic_order": "ferromagnetic", "kind_of_order_is_decided_in_this_method": false}, "notes_on_the_results": {"notes": ["Within 1.5 eV of the Fermi level the density of states, per eV and atom and averaged over about 0.1 eV, is highest (0.43) at +0.10 eV. It stays above half of that from −0.38 to +0.33 eV. Unaveraged, it is under 0.002, as in a gap or a very light band, from about −1.08 to −0.58 eV.", "The remaining notes are on the crystal's structure and ground state.", "Another structure of this formula, one built by analogy with a form of Cu₂PO₄, in space group P-1, lies 31 meV per atom below the crystal.", "The magnetic order is undecided, since the lowest states are too close to rank with confidence.", "The electrons with a U may settle in several states, and this is the lowest that a search found in this cell.", "The crystal comes out as a metal with its U, which suits insulators: a U favours moments, and an order of charges or orbitals that would open a gap can be missed."]}, "run_times": {"this_property": ["Our DFT code, r²SCAN+U single point with density of states (14 atoms, 8×8×8 k-mesh, 14×14×14 k-mesh for the density of states, spin-polarised): 67 s on 16 vCPUs (Intel Xeon)."]}}